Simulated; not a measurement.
{"reaction": "[MoF₃(OH)(H₂O)₂] + e⁻ ⇌ [MoF₃(OH)(H₂O)₂]⁻", "what": "Reduction of Mo(IV) with 3 × fluoride, at a net charge of 0, to Mo(III), with no proton", "ligand": {"name": "fluoride", "as_a_neutral_molecule": "HF", "SMILES_without_its_movable_protons,_and_with_its_donors_numbered": "[F-:1]"}, "about": "An equilibrium in water at 25 °C and infinite dilution, of the sort that decides what wet etches, cleans and polishes dissolve and keep in solution. A complex here has one central atom, and is given in its lowest form found, with whatever number of bound waters that has. Ions and ligands are crossed to fill series, so many of these species would really precipitate, polymerise or react further, or form too slowly to be seen, and none of that is considered.", "series": ["Reduction of M(IV) with 3 × fluoride, at a net charge of 0, to M(III), with no proton", "Reduction of Mo(IV) with 3 × L, at a net charge of 0, to Mo(III), with no proton", "Reduction of Mo(IV) with n × fluoride, at a net charge of 0, to Mo(III), with no proton", "Reduction of Mo(IV) with 3 × fluoride, at a net charge of q, to Mo(III), with no proton"], "method": {"solvent": "There are two models of the water, both inside a continuum. The fuller one gives each solute 12 explicit outer waters, beyond any that are bound to its centre. The other has no outer waters. The continuum has no hydrogen bonds, and hydrates small or highly charged ions too weakly, so without outer waters a reaction that neutralises charge is often too favourable by many powers of ten.", "structures": "The learned potential OrbMol-v2, with a cheap continuum and corrections from DFT, searched the number of bound waters, the donors, the protons' places, the shape and the conformation. The lowest forms were then relaxed in B3LYP-D4 by PySCF, in C-PCM water with SMD's radii, with def2-SVP on H to F, def2-TZVP on heavier atoms (less the main groups' f functions), and diffuse functions on N, chalcogens and halogens. They were ranked by their free energy in ωB97M-V, the main method, less 8 kJ/mol for each bound water, which is our estimate of its gain from outer waters. The lowest was given outer waters, as were any close second and any likely form with one or two more bound waters, which may last only among outer ones. The lowest of those was then taken, by that method and the potential's vibrations, or by DFT's own where those were in doubt. It's used in every method. The model with no outer waters uses the form from which that cluster was begun, which needn't be its own lowest. Except under its clusters, a species is described below as it is with no outer waters.", "outer_waters": "The learned potential searched about 250 arrangements of the outer waters on that form, and B3LYP-D4 relaxed the whole of the likeliest cluster in which the solute keeps its protons and ligands. Its vibrations are from one-sided differences of DFT's forces, less the potential's estimate of their anharmonic error. A solute X has the chemical potential of X(H₂O)₁₂, less that of (H₂O)₁₂ at a twelfth of the liquid's concentration. One minimum so stands for the liquid's many arrangements. Bound waters may come off as it relaxes, which leaves more than 12 outer ones, and those further ones are subtracted at water's own chemical potential. The solute's conformation isn't searched again among the waters, so it may keep an inner hydrogen bond that they would really open. A free ligand, or an ion with only water's ligands, usually has the mean of two or three independent searches. Any CCSD(T) value with outer waters is ωB97M-V's, plus what CCSD(T) changes in the reaction without them, in which each proton is for this counted as H₃O⁺ less H₂O. There is none if a species has another form among the waters.", "free_energies": "All methods share the terms for nuclear motion: a rigid rotor with B3LYP-D4's unscaled harmonic vibrations, from differences of its forces, with Grimme's free-rotor entropy for modes under about 100 cm⁻¹. Small imaginary wavenumbers, which waters' nearly free turns often give, count as real. The terms include the spin's multiplicity and the symmetry number, which for a complex and its clusters is that of its donors on the nearest ideal polyhedron, halved if it's chiral and its ligand isn't. A linear complex has the whole molecule's, if that is larger. Other forms, conformers and orbital degeneracy aren't counted. Solutes are at 1 mol/L, and water is the pure liquid.", "stand_ins": "So it searched again, with a closed-shell element standing in for the centre, for the outer waters of [MoF₃(OH)(H₂O)₂], and for the forms and outer waters of [MoF₃(OH)(H₂O)₂]⁻. DFT relaxed both results with the real element, and the second was taken if it was clearly lower or a new form.", "energies": "Final energies are single points by PySCF, in the def2-TZVPD basis with density fitting, in SMD's continuum of water at 25 °C, with SMD18's radii for Br and I and at least 2 Å for each metal. Elements past Kr have def2's scalar-relativistic core potentials, and there is no other relativity, no spin–orbit coupling and no counterpoise correction. The second continuum is C-PCM, with 1.2 times the van der Waals radii (1.32 Å for H, and at least 2.4 Å for metals) and no surface tensions. The values in a vacuum are on the same structures. There most ions with two or more negative charges don't bind their last electrons, which only the basis holds in. Open shells are unrestricted. Several fillings of the centre's open shell were tried where its levels lie close.", "water": "With outer waters, a water molecule's chemical potential is the step from (H₂O)₁₂ to (H₂O)₁₃, by the means of about 16 searches of each. Without them, it's that of one molecule in the continuum, at 55.34 mol/L.", "protons": "With outer waters, the proton's chemical potential is calculated, as the step from (H₂O)₁₂ to H⁺(H₂O)₁₂. Without them it isn't calculated: its hydration free energy is −1112.5 kJ/mol, which Tissandier and colleagues derived from measurements (as given by Kelly, Cramer and Truhlar, J. Phys. Chem. B 111, 408).", "electrons": "The electron is at the standard hydrogen electrode, with H₂ gas at 1 bar calculated in the same method.", "properties": "Charges, spins and Wiberg's bond orders are of ωB97M-V's orbitals in SMD, in intrinsic atomic orbitals that are built on the free atoms' Hartree–Fock orbitals. The frontier levels are that calculation's too, where the lowest empty one is often a diffuse state, and the dipole is about the centre of mass.", "tests": "Of 464 species that were searched again with twice the starts, 13 came out over 14 kJ/mol lower with outer waters, which is 2.5 powers of ten in a constant, and 13 as much higher. The largest fall was 25 kJ/mol. Of 925 searches of outer waters on ions that had several, 1 ended over 25 kJ/mol above their middle one, or the lower of two. Such a stray is left out, but wouldn't be noticed in a complex with a ligand, which nearly always has only one. In 189 reactions with no outer waters, ωB97M-V/def2-QZVPPD was 2.9 kJ/mol from the main method on average (4.2% of their free energies' mean size). In 189 reactions with no outer waters, ωB97M-V by Psi4 was 0.9 kJ/mol from the main method on average (1.3% of their free energies' mean size).", "runs": "The runs below include those on rival forms, whose warnings needn't apply to the forms that are used."}, "results": [{"model": "with 12 outer waters", "equation": "[MoF₃(OH)(H₂O)₂] + e⁻ ⇌ [MoF₃(OH)(H₂O)₂]⁻", "known_error": "Against 76 potentials that were measured, or follow from measured constants, ωB97M-V's values with 12 outer waters were 0.20 V off on average (34% of their mean size), with a mean error of +0.12. The other methods' average misses were: PBE0-D3(BJ) 0.19, r²SCAN-D4 0.31, CCSD(T) 0.08 (on 12). Between like-charged cases that differ only in the ion or the ligand, the 104 changes were off by 35% of their measured mean size, and 96% of the 83 of 0.2 V or more had the right sign. Within one oxidation state, the 46 changes were off by 14% of their measured mean size, and 100% of the 35 of 0.2 V or more had the right sign. The check of ωB97M-V, whose marks were 0.3 V, 50% and 85%, was passed. For the 5 with this case's charges, the mean error was +0.05, with a standard deviation of 0.33. Too few have this ion or this ligand to give an error for those.", "scatter": "Independent searches of one solute's outer waters scatter by about 6 kJ/mol, which here is a standard deviation of about 0.08 in the value.", "standard potential against the hydrogen electrode, in V": {"ωB97M-V": 0.02, "PBE0-D3(BJ)": -0.05, "r²SCAN-D4": -0.26}, "agreement": "The 3 methods differ in sign, and span 0.28. They share the structures and the model of the water, whose errors aren't in that spread."}, {"model": "with no outer waters", "equation": "[MoF₃(OH)(H₂O)₂] + e⁻ ⇌ [MoF₃(OH)(H₂O)₂]⁻", "known_error": "Against 76 potentials that were measured, or follow from measured constants, ωB97M-V's values with no outer waters were 0.47 V off on average (83% of their mean size), with a mean error of +0.43. The other methods' average misses were: PBE0-D3(BJ) 0.36, r²SCAN-D4 0.27, LC-ωPBE-D3(BJ) 0.44, CCSD(T) 0.29 (on 12). Between like-charged cases that differ only in the ion or the ligand, the 104 changes were off by 29% of their measured mean size, and 99% of the 83 of 0.2 V or more had the right sign. Within one oxidation state, the 46 changes were off by 18% of their measured mean size, and 100% of the 35 of 0.2 V or more had the right sign. The check of ωB97M-V, whose marks were 0.3 V, 50% and 85%, was missed. For the 5 with this case's charges, the mean error was +0.32, with a standard deviation of 0.23. Too few have this ion or this ligand to give an error for those.", "standard potential against the hydrogen electrode, in V": {"ωB97M-V": -0.48, "PBE0-D3(BJ)": -0.73, "r²SCAN-D4": -0.95, "LC-ωPBE-D3(BJ)": -0.59}, "agreement": "The 4 methods agree in sign, and span 0.47, or 98% of ωB97M-V's value. They share the structures and the model of the water, whose errors aren't in that spread.", "in_another_continuum": {"ωB97M-V in C-PCM": -0.51}}], "free_energy's_parts_kJ_per_mol, with H₂ as the reductant": {"ωB97M-V energy in a vacuum": 1450.9, "ωB97M-V SMD solvation": -265.7, "the protons' cited hydration": -1112.5, "B3LYP-D4 nuclear motion, with spin and symmetry": -26.4, "total with no outer waters": 46.2, "ωB97M-V change to the model with outer waters": -47.8, "total with 12 outer waters": -1.6}, "species": [{"species": "[MoF₃(OH)(H₂O)₂]", "spin": "triplet", "spins_tried": ["triplet", "singlet"], "ωB97M-V_⟨S²⟩": 2.007, "coordination_number": 6, "shape": "distorted octahedral", "opposite_each_other": ["F and F", "F and H₂O", "H₂O and OH"], "bonds_to_the_centre": [{"donor": "F", "B3LYP-D4_lengths_Å": [1.929, 1.93, 1.972], "ωB97M-V_bond_orders": [0.62, 0.62, 0.56]}, {"donor": "OH", "B3LYP-D4_lengths_Å": [1.886], "ωB97M-V_bond_orders": [0.96]}, {"donor": "H₂O", "B3LYP-D4_lengths_Å": [2.189, 2.274], "ωB97M-V_bond_orders": [0.3, 0.24]}], "ωB97M-V_charges_e": {"Mo": 1.83, "F, on average": -0.6, "H₂O, on average": 0.17, "OH": -0.36}, "ωB97M-V_spin_on_the_centre": 1.82, "most_positive_proton": {"on": "O", "ωB97M-V_charge_e": 0.446, "B3LYP-D4_bond_length_Å": 0.973}, "ωB97M-V_levels_eV": {"highest filled": -8.676, "lowest empty": -0.116}, "ωB97M-V_dipole_D": 14.25, "ωB97M-V_SMD_solvation_energy_kJ_per_mol": -164.5, "B3LYP-D4_zero_point_energy_kJ_per_mol": 179.8, "symmetry_number": 1, "searched": {"relaxations by the learned potential": 352, "constitutions ranked by DFT": 20, "forms that DFT began to relax": 18}, "other_forms": [{"form": "[MoF₃(OH)(H₂O)]", "spin": "triplet", "shape": "trigonal bipyramidal", "donors": {"F": 3, "OH": 1, "H₂O": 1}, "free_energy_above_it_with_no_outer_waters_kJ_per_mol": {"ωB97M-V": 25.4, "PBE0-D3(BJ)": 18.4, "r²SCAN-D4": 25.2, "LC-ωPBE-D3(BJ)": 21.6}}, {"form": "[MoF₃(OH)(H₂O)₂]", "spin": "singlet", "shape": "octahedral", "donors": {"F": 3, "H₂O": 2, "OH": 1}, "free_energy_above_it_with_no_outer_waters_kJ_per_mol": {"ωB97M-V": 73.2, "PBE0-D3(BJ)": 92.7, "r²SCAN-D4": 104.6, "LC-ωPBE-D3(BJ)": 91.4}}], "B3LYP-D4_harmonic_wavenumbers_cm⁻¹": "34 104 123 130 146 150 159 189 204 218 225 306 368 429 449 455 517 552 560 622 673 674 817 1575 1594 3712 3722 3739 3794 3814", "B3LYP-D4_atoms_Å": "Mo 0.000 0.000 0.000; F -1.198 1.321 -0.736; F 1.023 -0.836 1.407; F -1.442 -1.336 0.154; O 1.601 1.482 -0.174; O 0.635 -0.878 -1.544; O -0.807 1.020 1.865; H 2.242 1.543 0.557; H 1.344 2.397 -0.385; H 1.420 -0.491 -1.975; H -0.223 1.017 2.643; H -1.112 1.937 1.761", "its_clusters_with_outer_waters": [{"hydrogen_bonds_given_to_the_outer_waters": 5, "hydrogen_bonds_taken_from_them": 4, "ωB97M-V_charge_on_them_e": 0.26, "B3LYP-D4_bonds_to_the_centre_Å": {"F": [1.957, 1.96, 2.011], "OH": [1.879], "H₂O": [2.133, 2.196]}, "ωB97M-V_chemical_potential_less_that_with_no_outer_waters_kJ_per_mol": -18.7}], "the_first_cluster's_B3LYP-D4_atoms_Å": "Mo 0.000 0.000 0.000; F -0.436 1.354 -1.345; F 0.320 -1.033 1.634; F -1.907 -0.635 0.047; O 1.997 0.748 0.028; O 0.453 -1.391 -1.179; O -0.469 1.606 1.422; H 2.449 0.742 0.919; H 2.143 1.665 -0.358; H 1.417 -1.650 -1.214; H -0.002 1.521 2.306; H -1.423 1.824 1.637; O -1.642 3.807 -1.409; H -1.049 4.178 -0.721; H -1.287 2.901 -1.518; O 2.332 3.186 -0.940; H 1.679 3.685 -0.390; H 3.199 3.555 -0.712; O -5.430 -1.737 2.866; H -6.038 -1.359 2.214; H -4.574 -1.271 2.708; O -4.001 3.423 -0.105; H -3.173 3.570 -0.634; H -4.547 2.831 -0.645; O -3.003 -0.472 2.511; H -3.134 0.502 2.458; H -2.607 -0.679 1.634; O 3.076 0.673 2.471; H 2.296 0.881 3.041; H 3.757 1.325 2.696; O 0.713 1.238 3.766; H 0.672 1.985 4.383; H 0.087 0.549 4.125; O -1.083 -0.635 4.495; H -1.779 -0.603 3.791; H -1.554 -0.464 5.324; O -2.970 2.246 2.073; H -3.007 2.894 2.793; H -3.415 2.675 1.290; O 3.038 -2.221 -0.995; H 3.663 -1.555 -1.320; H 3.082 -2.153 -0.008; O 0.292 4.178 0.581; H 0.053 3.308 0.974; H 0.388 4.791 1.326; O 2.867 -2.051 1.754; H 3.223 -1.190 2.055; H 1.904 -1.878 1.761"}, {"species": "[MoF₃(OH)(H₂O)₂]⁻", "spin": "quartet", "spins_tried": ["quartet"], "ωB97M-V_⟨S²⟩": 3.758, "coordination_number": 6, "shape": "octahedral", "opposite_each_other": ["F and F", "F and H₂O", "H₂O and OH"], "bonds_to_the_centre": [{"donor": "F", "B3LYP-D4_lengths_Å": [2.031, 2.052, 2.053], "ωB97M-V_bond_orders": [0.48, 0.44, 0.44]}, {"donor": "OH", "B3LYP-D4_lengths_Å": [2.051], "ωB97M-V_bond_orders": [0.58]}, {"donor": "H₂O", "B3LYP-D4_lengths_Å": [2.243, 2.268], "ωB97M-V_bond_orders": [0.26, 0.24]}], "ωB97M-V_charges_e": {"Mo": 1.5, "F, on average": -0.72, "H₂O, on average": 0.15, "OH": -0.64}, "ωB97M-V_spin_on_the_centre": 2.77, "most_positive_proton": {"on": "O", "ωB97M-V_charge_e": 0.435, "B3LYP-D4_bond_length_Å": 0.972}, "ωB97M-V_levels_eV": {"highest filled": -7.109, "lowest empty": 0.706}, "ωB97M-V_dipole_D": 15.82, "ωB97M-V_SMD_solvation_energy_kJ_per_mol": -430.2, "B3LYP-D4_zero_point_energy_kJ_per_mol": 173.5, "symmetry_number": 1, "searched": {"relaxations by the learned potential": 352, "constitutions ranked by DFT": 11, "forms that DFT began to relax": 20}, "B3LYP-D4_harmonic_wavenumbers_cm⁻¹": "75 98 108 113 122 132 146 157 163 182 187 195 311 327 422 432 433 445 460 511 592 619 712 1584 1585 3741 3744 3789 3811 3815", "B3LYP-D4_atoms_Å": "Mo 0.000 0.000 0.000; F 1.390 0.592 1.357; F -1.391 1.283 0.793; F 1.340 -1.232 -0.949; O 0.712 1.684 -1.342; O -1.515 -0.571 -1.552; O -0.642 -1.560 1.167; H -1.266 -1.272 1.849; H -2.213 0.086 -1.715; H 0.061 2.380 -1.531; H -1.162 -0.795 -2.429; H 1.063 1.418 -2.209", "its_clusters_with_outer_waters": [{"hydrogen_bonds_given_to_the_outer_waters": 4, "hydrogen_bonds_taken_from_them": 8, "ωB97M-V_charge_on_them_e": -0.24, "B3LYP-D4_bonds_to_the_centre_Å": {"F": [2.045, 2.082, 2.088], "OH": [2.073], "H₂O": [2.181, 2.183]}, "ωB97M-V_chemical_potential_less_that_with_no_outer_waters_kJ_per_mol": -73.6}], "the_first_cluster's_B3LYP-D4_atoms_Å": "Mo 0.000 0.000 0.000; F 1.429 -0.007 1.515; F -1.150 1.285 1.100; F 1.147 -1.345 -1.112; O 1.157 1.605 -0.922; O -1.469 0.172 -1.603; O -1.024 -1.630 0.769; H -1.769 -1.387 1.339; H -1.623 1.118 -1.898; H 1.171 2.528 -0.563; H -1.184 -0.317 -2.408; H 1.196 1.629 -1.913; O -1.520 3.725 0.156; H -0.590 4.033 0.203; H -1.465 2.827 0.567; O 4.013 -0.005 0.574; H 3.924 -0.059 -0.404; H 3.090 -0.050 0.902; O 3.437 -0.428 -2.143; H 3.147 0.337 -2.666; H 2.592 -0.805 -1.801; O 1.926 -2.091 3.213; H 1.369 -2.772 2.774; H 1.774 -1.297 2.658; O 1.244 3.979 0.362; H 1.928 4.620 0.119; H 1.568 3.524 1.189; O 0.253 -3.756 1.717; H -0.393 -4.282 2.210; H -0.262 -2.970 1.365; O -1.867 -3.134 -1.330; H -1.578 -2.572 -0.562; H -1.553 -2.650 -2.108; O -1.867 2.701 -2.327; H -1.726 3.168 -1.458; H -1.119 2.969 -2.882; O 2.079 2.502 2.455; H 3.053 2.494 2.301; H 1.790 1.607 2.174; O 4.748 2.350 1.706; H 4.573 1.486 1.248; H 5.393 2.143 2.398; O 0.012 -1.126 -3.489; H -0.030 -1.873 -4.104; H 0.516 -1.431 -2.698; O 1.340 1.324 -3.593; H 0.843 0.485 -3.728; H 0.908 1.976 -4.165"}], "run_times": ["a search by a learned potential (OrbMol-v2, with a cheap continuum), with single points and forces by B3LYP-D4 in C-PCM water in PySCF, 3 runs (12 to 15 atoms): 177 to 216 s each on 8 vCPUs (AMD EPYC, Intel Xeon).", "relaxation of the likeliest forms by B3LYP-D4 in C-PCM water, in PySCF, 4 runs (12 to 15 atoms): 271 to 726 s each on 8 vCPUs (AMD EPYC, Intel Xeon).", "a search by a learned potential (OrbMol-v2, with a cheap continuum), with single points by B3LYP-D4 in C-PCM water in PySCF (3 atoms): 18 s on 8 vCPUs (AMD EPYC).", "relaxation of the likeliest forms by B3LYP-D4 in C-PCM water, in PySCF (3 atoms): 17 s on 4 vCPUs (AMD EPYC).", "vibrations by B3LYP-D4 in C-PCM water, in PySCF, 4 runs (2 to 12 atoms): 5 to 344 s each on 4 vCPUs (AMD EPYC).", "def2-TZVPD single points in PySCF, in four functionals in SMD water, and in ωB97M-V also in C-PCM and a vacuum, 11 runs (2 to 12 atoms): 5 to 358 s each on 4 vCPUs (AMD EPYC, Intel Xeon).", "vibrations by B3LYP-D4 in C-PCM water, in PySCF, 2 runs (12 atoms): 144 to 165 s each on 16 vCPUs (AMD EPYC).", "a search of outer waters by a learned potential (OrbMol-v2, with a cheap continuum), 2 runs (48 atoms): 843 to 904 s each on 32 vCPUs (AMD EPYC).", "relaxation with outer waters by B3LYP-D4 in C-PCM water, in PySCF, 4 runs (48 atoms): 857 to 1,910 s each on 16 vCPUs (AMD EPYC, Intel Xeon).", "a search of outer waters by a learned potential (OrbMol-v2, with a cheap continuum), with a closed-shell stand-in for the centre, 2 runs (48 atoms): 890 to 1,054 s each on 32 vCPUs (AMD EPYC, Intel Xeon).", "vibrations with outer waters by B3LYP-D4 in C-PCM water, in PySCF, 4 runs (48 atoms): 1,643 to 2,395 s each on 32 vCPUs (AMD EPYC, Intel Xeon).", "def2-TZVPD single points in PySCF, in three functionals in SMD water, 2 runs (48 atoms): 1,262 to 1,418 s each on 16 vCPUs (AMD EPYC, Intel Xeon).", "a search by a learned potential (OrbMol-v2, with a cheap continuum and a closed-shell stand-in for the centre), with single points and forces by B3LYP-D4 in C-PCM water in PySCF (12 atoms): 256 s on 8 vCPUs (AMD EPYC).", "relaxation by B3LYP-D4 in C-PCM water, in PySCF (2 atoms): 17 s on 4 vCPUs (AMD EPYC)."]}